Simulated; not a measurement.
{"formula": "Co3Zn5", "space_group": "Fmmm", "property": "magnetocrystalline anisotropy and orbital moments", "method": {"name": "r²SCAN with spin–orbit coupling, in the projected form, by second variation, summed by tetrahedra", "program": "dft", "known_error": "On 20 ferromagnetic metals in our tests, given their measured structures and orders, it had the measured easy direction for 16 and the anisotropy constant within a factor of two for 10, but another order can reverse its sign. r²SCAN has no unique form for spins that can tilt. On 60 random magnets with small cells, in the DFT code but with smearing, older PAW data and coarser k-meshes, the spin–orbit part in its multicollinear form, which we trust less, differed from the projected form's by a median of 21%, and had the other sign for 6. In the projected form, second variation came within 10% of self-consistent runs for 56 of the 58 of those that had both."}, "notes": ["The anisotropy is for 0 K, and includes the dipolar energy. We haven't tested the orbital moments against measurements.", "The remaining notes are on the crystal's structure and ground state.", "r²SCAN puts the magnetic metals Cr, Fe and Co too low in energy beside many of their compounds, so one that has been made can seem unstable, most of all where that element is among its competing phases.", "r²SCAN can give a metal moments that are too large, or that the real one lacks, and can choose the wrong order."], "values": {"anisotropy_constant_MJ_per_m3": 0.92, "anisotropy_energy_meV_per_magnetic_atom": 0.19, "easy_axis": "c", "hard_axis": "b", "direction_is_clear_of_the_k_point_error": true, "orbital_moments_μB": {"spins along c": {"Co1": 0.069, "Co2": 0.09}, "spins along a": {"Co1": 0.066, "Co2": 0.061}}}, "structure": {"cell": {"a": 5.069, "b": 7.599, "c": 10.241}, "sites": [["Co", "4a", 0, 0, 0], ["Co", "8i", 0, 0, 0.2497], ["Zn", "4b", 0, 0, 0.5], ["Zn", "16j", 0.25, 0.25, 0.127]], "relaxed_in": "r²SCAN", "starting_structure": "a calculated one from the Alexandria database"}, "ground_state": {"method": "r²SCAN", "program": "dft", "energy_above_hull_meV_per_atom": 69, "magnetic_order": "antiferromagnetic"}, "notes_on_the_results": {"notes": ["In the calculated order, spins are parallel out to 3.60 Å, and opposed in all of the Co2–Co2 pairs at 3.80 Å and in all of the Co1–Co1 pairs at 4.57 Å. An element's sites are numbered as they come in the structure. The real crystal's pattern can be another.", "Spin–orbit coupling is added to the collinear state by second variation. In r²SCAN the spin moments within atomic spheres are Co1 ±1.48, Co2 ±1.68 μB.", "The easiest direction is c. Spins along a cost 0.189 meV per magnetic atom more, and along b, the hardest, 0.313. The barrier between the first two is K = 0.92 MJ/m³, to within about 0.03 from the k-points and how they are summed.", "In meV per magnetic atom, the energy along a less that along c is made of +0.184 from spin–orbit coupling in second variation with smearing, +0.006 from removing the smearing and −0.002 from the dipolar fields between the atoms (without a sample's shape). Half the change in each element's spin–orbit energy is Co +0.204, Zn −0.020. That splits what two elements cause together equally between them, and would add up to the first part if second order were exact.", "Orbital moments are means over a site's atoms, projected on orthogonalised (Löwdin) atomic orbitals, in second variation, and positive where parallel to the atom's spin.", "The dipolar part is summed over the spin density of the run without spin–orbit coupling. It leaves out each atom's field on itself, taking an atom to be all the points that lie nearest to it.", "In its projected form, r²SCAN sees the spin density only along the direction that is being tested, so a tilt of the spins away from that direction has no exchange field.", "The finest k-mesh has 1,920 points. The directions' energies are summed on it by tetrahedra, which have no smearing but converge more slowly with the k-mesh. The density, the spin and orbital moments and the elements' shares have a Gaussian smearing of 0.1 eV. The PAW data and the cutoff, of 561 eV, are the defaults of the DFT code."]}, "run_times": {"this_property": ["r²SCAN single point (16 atoms, 240 k-points, spin-polarised): 33 s on 8 vCPUs (Intel Xeon).", "NumPy and SciPy, dipolar sum over the spin density: 6 s on 8 vCPUs (Intel Xeon).", "r²SCAN single point with force-theorem magnetic anisotropy, continued from the converged state (16 atoms, 240 k-points, 1,920-point k-mesh for the non-self-consistent bands, spin-polarised): 5.7 min on 8 vCPUs (Intel Xeon).", "Together these used 51 vCPU-minutes."]}}